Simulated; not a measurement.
{"guest": "I", "face": "Al₃Ti(110)", "about": "I in place of Ti, from the face inwards. That bears on whether it gathers at the face of a growing film of Al3Ti, or is buried in it. The face was cut from the crystal with a = 3.83, c = 8.61 Å, with Al outermost.", "method": "Plane-wave PAW DFT in VASP 6.6.1, with its usual datasets at 450 eV. rev-vdW-DF2 made the structures, from the proposals of the learned potential PET-MAD. RPBE, BEEF-vdW and r²SCAN+rVV10 are single points on those, with all lengths scaled to each one's own lattice. The face is an ideal one, in a small cell with no other defect, and energies are electronic unless they say otherwise. The slab is Al42Ti12, 10.8 Å thick with its lowest 18 atoms held, in a cell of 0.70 nm² by 24.3 Å. Its k-mesh is 3×3 for structures and 4×4 shifted for energies, which are extrapolated from a Gaussian smearing of 0.2 eV, and have a dipole correction. The slab's runs have no spin, and each state was tested for a magnet from one start in rev-vdW-DF2. Against rev-vdW-DF2's, lengths are +1.0% in RPBE, +0.1% in BEEF-vdW, -0.4% in r²SCAN+rVV10. The guest is counted from HI less ½ H2, in the gas, and the atom that it replaces from solid Ti, which needn't be in equilibrium with this compound.", "search": "One Ti atom was replaced in each of 2 of its planes. At each site, PET-MAD relaxed 32 starts up to 1.5 Å off the site, and DFT the lowest one or two that stayed within 2.4 Å of it and left the other atoms on theirs. Any structure in which whole planes of the film had slid was set aside, even if lower, since these values are for the unfaulted film. The guest may be lower between the atoms, on top of the face, or where a neighbour has filled the site, none of which is sought here, and nor is any barrier.", "known_errors": ["Our check against measurements, mostly quoted ones, had only lone atoms in pure metals, with no halogen and only two on a lattice site. It added the interstitials' zero-point energies. For the deepest H's energy against the enthalpy of solution in the bulk, in 14 cases (H), rev-vdW-DF2 was off by a mean 0.11 eV (24% of their mean size), and by 21% in the changes between them, which met our mark. The first figure is 42% in RPBE, 52% in BEEF-vdW and 23% in r²SCAN+rVV10. For the face's state against the deepest, beside the enthalpy of segregation, in 15 cases (C, S, Si and H), rev-vdW-DF2 was off by a mean 0.29 eV (23% of their mean size), and by 56% in the changes between them, which missed our mark. The first figure is 25% in RPBE, 25% in BEEF-vdW and 30% in r²SCAN+rVV10. Those on a lattice site were off by 0.70 eV (50%) and 0.75 eV (79%), against measurements that we had marked beforehand as weak.", "In random samples, the differences between a case's states and tops moved by a mean 0.01 eV (1% of their mean size) and at most 0.10 eV, in 174 cases, with two more k-points each way in rev-vdW-DF2. Lone atoms' formation energies then moved by a mean 0.01 eV (1% of their mean size) and at most 0.14 eV, in 171 cases. The Bader charges' grid wasn't tested.", "Our DFT code, a second code with its own datasets, differed on the energies between states and tops by a mean 0.02 eV (1% of their mean size) and at most 0.14 eV, in 122 cases, and in r²SCAN+rVV10 by a mean 0.02 eV (1% of their mean size) and at most 0.15 eV, in 122 cases. It didn't repeat the formation energies.", "On lattice sites, a larger slab moved those differences in rev-vdW-DF2 by a mean 0.11 eV (13% of their mean size) and at most 0.53 eV, in 18 cases, and the formation energies by a mean 0.09 eV (5% of their mean size) and at most 0.59 eV, in 20 cases.", "Between the atoms, a larger slab moved those differences in rev-vdW-DF2 by a mean 0.08 eV (4% of their mean size) and at most 0.37 eV, in 9 cases, and the formation energies by a mean 0.05 eV (4% of their mean size) and at most 0.20 eV, in 9 cases.", "With three times the starts, on the same potential, 1 of 119 states and 1 of 15 tops were new or over 0.05 eV lower."], "sites": [{"site_under_the_outermost_atoms_Å": 1.3, "outcome": "No minimum was found with the guest on that site. DFT's starts ended 2 with the guest over 2.4 Å from the site."}, {"site_under_the_outermost_atoms_Å": 4.0, "the_guest_lies": "beside or over the vacancy, rather than in it", "formation_energy_eV": {"rev-vdW-DF2": 3.18, "RPBE": 3.93, "BEEF-vdW": 3.77, "r²SCAN+rVV10": 3.98, "range": "0.80 eV, 22% of their mean size", "signs": "agree"}, "in_rev-vdW-DF2": {"move_off_the_site_Å": 1.32, "height_over_the_clean_face's_outermost_atoms_Å": -2.7, "nearest_neighbours_Å": {"Al": [2.82, 2.82, 2.82, 2.82, 2.84, 3.03, 3.03], "Ti": [3.0, 3.0]}, "bader_charge_e": -1.09, "largest_move_of_a_film_atom_Å": 1.24, "it_and_its_neighbours_Å": "I 0.00 0.00 -2.70; Al -2.42 1.43 -2.52; Al -0.18 -2.81 -2.53; Al 0.19 2.81 -2.52; Al 2.43 -1.42 -2.53; Al 0.00 0.00 0.13; Ti -2.27 -1.20 -1.17; Ti 2.28 1.21 -1.16; Al -2.43 -1.29 -3.98; Al 2.43 1.29 -3.98"}}], "doubts": ["Some of these results are doubtful; see the notes after them."], "notes_on_the_results": {"doubts": ["The state at 4.0 Å has one of the film's atoms 1.2 Å off its site, so its energy includes that rearrangement."]}, "run_times": ["rev-vdW-DF2 single points on a crystal at several volumes in VASP, 2 runs (2 to 4 atoms): 539 to 546 s each on 16 vCPUs (AMD EPYC).", "RPBE single points on a crystal at several volumes in VASP, 2 runs (2 to 4 atoms): 60 to 63 s each on 16 vCPUs (AMD EPYC).", "BEEF-vdW single points on a crystal at several volumes in VASP, 2 runs (2 to 4 atoms): 542 to 553 s each on 16 vCPUs (AMD EPYC).", "r²SCAN+rVV10 single points on a crystal at several volumes in VASP, 2 runs (2 to 4 atoms): 160 to 242 s each on 16 vCPUs (AMD EPYC).", "a search with the learned potential PET-MAD, 3 runs (54 atoms): 29 to 118 s each on 16 vCPUs (AMD EPYC).", "rev-vdW-DF2 relaxation of a slab in VASP, with the learned potential PET-MAD choosing the steps, 5 runs (54 atoms): 515 to 1,933 s each on 16 vCPUs (AMD EPYC).", "rev-vdW-DF2 single point on a slab in VASP, with Bader's charges by critic2, 2 runs (54 atoms): 394 to 1,061 s each on 16 vCPUs (AMD EPYC).", "RPBE, BEEF-vdW and r²SCAN+rVV10 single points on a slab in VASP, 2 runs (54 atoms): 1,907 to 2,364 s each on 16 vCPUs (AMD EPYC, Intel Xeon).", "rev-vdW-DF2 test for spin in VASP, 2 runs (54 atoms): 953 to 1,171 s each on 16 vCPUs (AMD EPYC).", "rev-vdW-DF2 relaxation of a molecule, and its single points in four functionals, in VASP, 2 runs (2 atoms): 132 to 291 s each on 16 vCPUs (AMD EPYC, Intel Xeon)."]}